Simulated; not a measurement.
{"formula": "Tl2Ta2(HP5O16)(PO4)2", "space_group": "P2_1/m", "property": "band gap under pressure", "method": {"name": "r²SCAN, from cells of slightly less and more volume with the shape and atoms relaxed, at 0 K", "program": "dft", "known_error": "In our tests of r²SCAN on nine mostly stiff crystals without moments, the gap's dE/d ln V was on average 1.0 eV from the measured one and its dE/dP 7 meV per GPa, though a soft crystal's error per GPa can be many times that."}, "notes": ["The slopes leave out spin–orbit coupling, which can change them.", "The remaining notes are on the crystal's structure and ground state.", "In a wide-gap oxide of Ti, V, Nb, Ta, Mo or W, the gap in r²SCAN is typically 0 to 15% below the measured edge of absorption, by our tests."], "caution": "Some of these results are doubtful; see the notes after them.", "structure": {"cell": {"a": 5.158, "b": 18.541, "c": 10.834, "beta": 95.78}, "sites": [["Tl", "2e", 0.1781, 0.25, 0.225], ["Tl", "2e", 0.7328, 0.25, 0.4788], ["Ta", "4f", 0.1943, 0.5237, 0.3043], ["H", "2e", 0.1789, 0.25, 0.7724], ["P", "2e", 0.6138, 0.25, 0.8297], ["P", "4f", 0.175, 0.6262, 0.0346], ["P", "4f", 0.2672, 0.0978, 0.5441], ["P", "4f", 0.3368, 0.5849, 0.7985], ["O", "2e", 0.3571, 0.25, 0.745], ["O", "2e", 0.8457, 0.25, 0.7608], ["O", "4f", 0.0203, 0.0936, 0.6151], ["O", "4f", 0.0624, 0.1598, 0.0243], ["O", "4f", 0.1155, 0.5343, 0.7451], ["O", "4f", 0.1459, 0.578, 0.1466], ["O", "4f", 0.2512, 0.0303, 0.4574], ["O", "4f", 0.2926, 0.1662, 0.4773], ["O", "4f", 0.3123, 0.6604, 0.7568], ["O", "4f", 0.3292, 0.5774, 0.9467], ["O", "4f", 0.3998, 0.6831, 0.0801], ["O", "4f", 0.4065, 0.0469, 0.2215], ["O", "4f", 0.4995, 0.0818, 0.6442]], "relaxed_in": "r²SCAN", "starting_structure": "a calculated one from the Materials Project"}, "values": {"gap_slope_with_pressure_meV_per_GPa": null, "gap_slope_with_log_volume_eV": null, "least_direct_gap_slope_with_log_volume_eV": null, "hydrostatic_bulk_modulus_GPa": 32.3}, "ground_state": {"method": "r²SCAN", "program": "dft", "energy_above_hull_meV_per_atom": 0, "band_gap_eV": 3.51, "band_gap_with_spin_orbit_eV": 3.42, "magnetic_order": "none"}, "notes_on_the_results": {"notes": ["With 2% less and more volume (steps of 0.02 in ln V), and the shape and atoms relaxed, the pressure changes by +0.69 and −0.60 GPa, which is a bulk modulus of 32.3 GPa. Each 1% of volume changes a by 0.25%, b by 0.50% and c by 0.24%, and the angles too.", "The r²SCAN gap changes by −93 meV when squeezed and by +61 meV when stretched. Those make no single slope. The squeezed side alone gives a dE/d ln V of 4.64 eV and the stretched side 3.04, and neither counts as a result.", "The least direct gap changes by −107 meV when squeezed and by +67 meV when stretched. Those make no single slope. The squeezed side alone gives a dE/d ln V of 5.36 eV and the stretched side 3.35, and neither counts as a result."]}, "run_times": {"this_property": ["r²SCAN relaxation in a fixed cell, 7 runs (72 atoms, 36 k-points): from 47 s (1 step) to 4.0 min (12 steps) on 16 vCPUs (Intel Xeon), summing to 18 min.", "r²SCAN single point with band energies, 3 runs (72 atoms, 10 k-points): from 30 s (bands at 32 k-points) to 50 s (bands at 31 k-points) on 16 vCPUs (Intel Xeon), summing to 1.9 min.", "Together these used 5.2 vCPU-hours."]}}